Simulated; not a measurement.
{"formula": "Sr5SnSi2", "space_group": "I4/mcm", "property": "electric field gradients and quadrupole couplings", "method": {"name": "r²SCAN", "program": "dft", "known_error": "In our tests on 74 crystals, 83 quadrupole couplings of various elements lay typically 10% from the measured ones, and within 25% four times in five, though small ones can be far off."}, "notes": ["The gradients are for atoms at rest. Vzz is the tensor's principal value of largest size. A coupling is the size of eQVzz/h, for the isotope's tabulated quadrupole moment Q (Stone, IAEA, INDC(NDS)-0833, 2021). A site's number counts its element's sites in the structure's order.", "Spin–orbit coupling is left out, which can move the gradients at and beside Sn. In our tests it moved some heavy elements' by next to nothing, and Bi's in Bi₂Se₃ by over half."], "caution": "Some of these results are doubtful; see the notes after them.", "values": {"sites": {"Sr1": {"Vzz_1e21_V_per_m2": 8.59, "asymmetry": 0.0, "Vzz_axis": "along c", "isotope": "87Sr", "quadrupole_coupling_size_MHz": 63.4, "highest_NQR_line_MHz": 10.6}, "Sr2": {"Vzz_1e21_V_per_m2": 4.71, "asymmetry": 0.19, "Vzz_axis": "towards a neighbouring Si", "isotope": "87Sr", "quadrupole_coupling_size_MHz": 34.8, "highest_NQR_line_MHz": 5.78}, "Sn": {"Vzz_1e21_V_per_m2": -0.85, "asymmetry": 0.0}, "Si": {"Vzz_1e21_V_per_m2": 3.43, "asymmetry": 0.13}}}, "structure": {"cell": {"a": 8.24, "c": 16.078}, "sites": [["Sr", "4c", 0, 0, 0], ["Sr", "16l", 0.1797, 0.6797, 0.1352], ["Sn", "4a", 0, 0, 0.25], ["Si", "8h", 0.3927, 0.8927, 0]], "relaxed_in": "r²SCAN", "starting_structure": "a calculated one from the Alexandria database"}, "ground_state": {"method": "r²SCAN", "program": "dft", "energy_above_hull_meV_per_atom": 0, "magnetic_order": "none"}, "notes_on_the_results": {"notes": ["At Sn and Si, a coarser mesh of k-points may change the gradient by up to a quarter, or by 0.04 × 10²¹ V/m² where it is small.", "The remaining notes are on the crystal's structure and ground state.", "The ground state's bands, in r²SCAN, touch or overlap only slightly, and that functional can close a real gap."]}, "run_times": {"this_property": ["r²SCAN single point with electric field gradients, 2 runs (16 atoms): 10 s (200 k-points) and 14 s (392 k-points) on 16 vCPUs (AMD EPYC)."]}}